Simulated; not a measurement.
{"formula": "Bi3SbO7", "space_group": "P-1", "property": "point defect", "of": {"defect": "Sn on Bi's site", "site": ["Bi", "2i", 0.2611, 0.543, 0.3678]}, "method": {"name": "r²SCAN supercell at one k-point, searched from several starting structures in PBEsol, corrected for its size, and set against HSE06's band edges", "program": "VASP 6.6.1, with our DFT code for the band edges and the permittivity, and pydefect 0.10.1 for the correction"}, "notes": ["O₂ is taken as no richer than at 1000 K and 1 bar, and all else is at 0 K.", "Only the nearest neighbours are listed, so longer bonds may be left out. In such a compound of Bi, HSE06's gap may be too wide as well as too narrow, and the levels' depths err with it. The edges' error also passes into the formation energies of charged states, and of those with a shallow or localised carrier.", "The remaining notes are on the crystal's structure and ground state.", "With spin–orbit coupling a gap in r²SCAN is usually too narrow, so it needn't be nearer the real one than the gap without."], "structure": {"cell": {"a": 6.643, "b": 7.032, "c": 7.62, "alpha": 73.5, "beta": 89.24, "gamma": 75.84}, "sites": [["Bi", "2i", 0.2611, 0.543, 0.3678], ["Bi", "2i", 0.2647, 0.4962, 0.8777], ["Bi", "2i", 0.4883, 0.009, 0.2557], ["Sb", "1a", 0, 0, 0], ["Sb", "1b", 0, 0, 0.5], ["O", "2i", 0.0942, 0.9279, 0.2687], ["O", "2i", 0.1118, 0.7026, 0.6189], ["O", "2i", 0.1141, 0.7017, 0.0355], ["O", "2i", 0.2738, 0.0576, 0.524], ["O", "2i", 0.2741, 0.0499, 0.9424], ["O", "2i", 0.4703, 0.3775, 0.1839], ["O", "2i", 0.4722, 0.3381, 0.6371]], "relaxed_in": "r²SCAN", "starting_structure": "a measured one from the Crystallography Open Database"}, "values": {"host_band_gap_eV": 3.53, "stable_charges": [1, -1], "transition_levels": [{"charges": "+1/-1", "above_valence_band_eV": 1.58, "below_conduction_band_eV": 1.94}], "formation_energy_with_fermi_level_at_valence_band_top_eV": {"+1": 0.36, "0": 2.06, "-1": 3.53}, "formation_energy_with_fermi_level_in_mid_gap_eV": 1.77, "growth_for_these_energies": {"favours_the_defect": "most", "chemical_potentials_from_elements_at_0_K_eV": {"Sn": -1.33, "Bi": 0.0}, "in_equilibrium_with": ["elemental Bi", "solid BiSbO₄ from the Materials Project", "solid Bi₂Sn₂O₇ from OQMD"]}, "capture_of_a_carrier": {"charge_before": 0, "captures": "electron", "zero_phonon_line_eV": 2.06, "relaxation_energy_eV": 1.12, "mean_phonon_energy_meV": 46, "huang_rhys_factor": 24.5, "classical_barrier_to_nonradiative_capture_eV": 0.2, "emission_peak_if_radiative_eV": 0.94, "emission_width_at_300_K_eV": 0.63}}, "ground_state": {"method": "r²SCAN", "program": "our DFT code", "energy_above_hull_meV_per_atom": 0, "magnetic_order": "none"}, "notes_on_the_results": {"notes": ["Charges from +1 to −1 were calculated, in a supercell of 66 atoms whose images lie 10.0 Å apart. There, at one mean-value k-point, away from Γ, VASP relaxed eleven defect structures with PBEsol, and then, with r²SCAN, the best at each charge that the defect held. A relaxation stops, often at its first step in the second functional, once it is predicted to gain under 4 meV more in the first or 8 meV in the second, and that gain is counted. One that runs out of steps may have up to 50 meV left. The size correction (after Kumagai and Oba) uses a static permittivity of 18 to 54 by axis. Of three sites it is on the one that is lowest at a charge of −1, by 0.03 and 0.51 eV in PBEsol. Its other charges were started only there, and on another site its levels may differ.", "Aligned by the mean electrostatic potential, HSE06's valence-band top lies 0.51 eV below r²SCAN's, and its conduction-band bottom 0.22 eV above r²SCAN's, whose gap is 2.80 eV with the supercell's settings. These values leave out spin–orbit coupling, which narrows the ground state's gap by 0.25 eV. Unless it is said below, a deep level stays put while those edges move, so its depth changes by that edge's shift.", "The level (+1/−1) takes more than one electron at once (negative U), and there the charge 0 lies 0.12 eV higher.", "At a charge of −1, it has 6 O at 2.14 to 2.69 Å, where Bi had 6 O at 2.13 to 2.56 Å. At a charge of +1, it has 6 O at 2.01 to 2.43 Å, where Bi had 6 O at 2.13 to 2.56 Å, and lies 0.3 Å off the site.", "At a charge of 0 the defect can capture an electron from the conduction-band bottom, which frees 2.06 eV. The atoms then move, by 3.8 amu^½ Å in mass-weighted distance, and give 1.12 eV to phonons, so the emission peaks at 0.94 eV. Of that relaxation, 0.30 eV is the correction for the cell's size, mostly for the ions' polarisation beyond it. The motion and its forces are only those within the cell. By the forces that set off that motion, the phonons' mean energy is 46 meV, and so the Huang–Rhys factor is 24. That makes the band 0.53 eV wide at half its height in the cold, and 0.63 eV at 300 K. The two states' parabolas cross 0.20 eV up, which is the classical barrier to capture without light. Any error in HSE06's gap passes into these energies. This capture is at the level (0/−1), 1.47 eV above the valence-band top and 2.06 eV below the conduction-band bottom. That isn't among the levels above, since the state at a charge of 0 misses being stable by 0.12 eV where it comes nearest. In that state, with one unpaired electron and 45% of the atoms' spin on one Sn, it has 6 O at 2.04 to 2.51 Å, where Bi had 6 O at 2.13 to 2.56 Å. Stiff modes rule the phonons' mean energy, so the Huang–Rhys factor is a lower bound. The electron is taken from its band's edge, though by this method it first traps itself in this crystal, by perhaps 0.17 eV, which would lower the zero-phonon line by as much. In our tests in GaN, this method's emission peaks were 0.15 to 0.9 eV too low.", "The remaining notes are on the crystal's structure and ground state.", "Without spin–orbit coupling, a wide gap in r²SCAN of an oxide of Bi is typically within about 10% of the measured edge of absorption."], "on_the_method": {"known_error": "Twenty donors' levels were 0.15 eV from measured ones on average, but the seven deeper than 0.1 eV were 0.4 off and the worst 1.4; formation energies were 0.5 eV off for Schottky and Frenkel pairs, nearly all in halides, and a like calculation of neutral oxygen vacancies was 0.8 eV off."}}, "run_times": {"this_property": ["Our DFT code, r²SCAN single point (22 atoms, 36 k-points): 13 s on 4 vCPUs (Intel Xeon 6975P-C).", "Our DFT code, HSE06 single point with band energies (22 atoms, 36 k-points, bands at 3 k-points): 4.4 min on 16 vCPUs (AMD EPYC).", "Our DFT code, r²SCAN single point with band energies (22 atoms, 60 k-points, bands at 4 k-points): 10 s on 16 vCPUs (AMD EPYC).", "Our DFT code, r²SCAN DFPT Γ-point phonons, permittivity and Born charges with their ground state (22 atoms, 48 k-points, further k-points of its own for the field's response): 2.1 min on 16 vCPUs (AMD EPYC).", "pydefect, finite-size charge corrections, 12 runs: 2 to 3 s each on 4 vCPUs (AMD EPYC), summing to 26 s.", "Its runs, timed or not, include those on the perfect crystal, and any on an element, but not those behind its hull of competing phases."]}}